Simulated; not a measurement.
{"formula": "Tl3Bi2PuSe6", "space_group": "C2/m", "property": "orbital make-up of the electronic states", "method": {"name": "r²SCAN+rVV10, with Löwdin's projections of the states", "program": "our DFT code", "known_error": "In our tests on 61 crystals, our DFT code and VASP agreed within 0.05 eV on a centre and 1 point on a share nine times in ten, but another choice of orbitals often changes a share by 10 to 60% of itself, and typically moves a centre by 0.1 eV, or by 0.3 for an early metal's d and 0.7 for a metal's p."}, "notes": ["Our DFT code projects the states on free atoms' orbitals, made orthogonal by Löwdin's method, and our own script averages over energy, so counts and shares are approximate.", "A shell's centre is the mean energy of the middle 80% of its filled states, over all its element's atoms, and its marks are the means around their 10% and 90% points. Its count includes its share of the bonds, so a formally empty shell has one too.", "Energies are from the valence-band top, and states are counted down to −12 eV, or −17 for Tl 6s, Tl 6p, Bi 6s, Bi 6p, Pu 6d and Se 4p. A shell may have gaps between its marks, so its centre is a mean and needn't be a level. Weight in a distant band can pull a mark far out, and the centre too.", "In reality the 5f states of Pu are much changed by spin–orbit coupling and by correlation, which are left out, so their figures are only a rough guide.", "The shares of the highest filled and the lowest empty state are means over any states that are degenerate with them. Those within 0.3 eV can differ, since a flatter band nearby can outweigh that state.", "The rest of the states lies in shells that aren't named, such as most elements' outer s, or in no orbital, as between the atoms. Most metals' empty p shells aren't projected on, so their neighbours' counts and shares take in part of that weight.", "The d shell of Pu is wide enough to take in part of the neighbours' states, so its weight in the filled states can be too high.", "These states are calculated without spin–orbit coupling, which would split Bi 6p, Se 4p and Tl 6p, and could mix or swap the make-up of the band edges.", "The remaining notes are on the crystal's structure and ground state.", "A partly filled 5f shell has several states in r²SCAN, and a calculation can end in one that is up to 0.1 eV per atom above the lowest, with another gap and another ranking of the magnetic orders.", "r²SCAN puts the filled 5f levels of plutonium too high and the empty ones too low, so the real gap may be much wider than r²SCAN's.", "r²SCAN+rVV10 can choose the wrong magnetic order, or give one to a crystal that really has none."], "caution": "The crystal's structure or ground state is in some doubt; see the notes after the results.", "values": {"filled_shells": {"Tl 6s": {"electrons_per_atom": 1.9, "centre_eV": -4.78, "lower_mark_eV": -6.0, "upper_mark_eV": -1.1}, "Tl 6p": {"electrons_per_atom": 1.0, "centre_eV": null, "lower_mark_eV": null, "upper_mark_eV": -1.5}, "Bi 6s": {"electrons_per_atom": 2.0, "centre_eV": -10.47, "lower_mark_eV": -13.7, "upper_mark_eV": -3.6}, "Bi 6p": {"electrons_per_atom": 2.2, "centre_eV": null, "lower_mark_eV": null, "upper_mark_eV": -2.4}, "Pu 6d": {"electrons_per_atom": 2.0, "centre_eV": null, "lower_mark_eV": null, "upper_mark_eV": -1.1}, "Pu 5f": {"electrons_per_atom": 5.3, "centre_eV": -0.54, "lower_mark_eV": -1.7, "upper_mark_eV": 0.0}, "Se 4p": {"electrons_per_atom": 4.5, "centre_eV": -2.47, "lower_mark_eV": -4.9, "upper_mark_eV": -1.0}}, "shares_within_0.3_eV_of_the_valence_band_top_percent": {"Pu 5f": 85, "Se 4p": 11, "Tl 6s": 1, "Bi 6p": 1, "Tl 6p": 1, "the rest": 1}, "shares_within_0.3_eV_of_the_conduction_band_bottom_percent": {"Pu 5f": 76, "Se 4p": 8, "Tl 6p": 7, "Bi 6p": 5, "the rest": 3}, "shares_of_the_highest_filled_state_percent": {"Pu 5f": 96, "Se 4p": 3}, "shares_of_the_lowest_empty_state_percent": {"Tl 6p": 38, "Bi 6p": 22, "Pu 5f": 18, "Se 4p": 10, "the rest": 12}}, "structure": {"cell": {"a": 7.385, "b": 12.749, "c": 7.956, "beta": 108.03}, "sites": [["Tl", "2a", 0, 0, 0], ["Tl", "4g", 0, 0.3334, 0], ["Bi", "4h", 0, 0.1668, 0.5], ["Pu", "2d", 0, 0.5, 0.5], ["Se", "4i", 0.2391, 0, 0.7155], ["Se", "8j", 0.2376, 0.3346, 0.7146]], "relaxed_in": "r²SCAN+rVV10", "starting_structure": "a calculated one from the Alexandria database"}, "ground_state": {"method": "r²SCAN+rVV10", "program": "our DFT code", "energy_above_hull_meV_per_atom": 2, "magnetic_order": "antiferromagnetic", "kind_of_order_is_decided_in_this_method": false}, "notes_on_the_results": {"notes": ["Part of Tl 6p lies far down, among the s bands, which pull its lower mark down to −13.0 eV, and can pull its centre too, which comes out at −4.51 eV, so neither is given as a value.", "Part of Bi 6p lies far down, among the s bands, which pull its lower mark down to −10.5 eV, and can pull its centre too, which comes out at −4.09 eV, so neither is given as a value.", "Part of Pu 6d lies far down, among the s bands, which pull its lower mark down to −13.0 eV, and can pull its centre too, which comes out at −4.83 eV, so neither is given as a value.", "The remaining notes are on the crystal's structure and ground state.", "The ground state's moments on plutonium are the spins alone, without the orbital moments that spin–orbit coupling brings. The real moments on plutonium, and their order, may be quite different, or they may vanish.", "The magnetic order is undecided, since the lowest states are too close to rank with confidence. The spins lie 7.4 Å or more apart and hardly couple, so they would be paramagnetic at all but the lowest temperatures."]}, "run_times": {"this_property": ["Our DFT code, r²SCAN+rVV10 single point with density of states (24 atoms, 64 k-points, 1,352-point k-mesh for the density of states, spin-polarised): 9.0 min on 16 vCPUs (Intel Xeon)."]}}